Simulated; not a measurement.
{"formula": "TiFeRhIn", "space_group": "F-43m", "property": "band gap", "method": {"name": "HSE06, without phonons or spin–orbit coupling", "program": "dft", "known_error": "In our tests HSE06 closed several narrow gaps, of up to 0.3 eV, and an optical one of 0.75 eV. A zero can also be false where the real crystal has a lower symmetry."}, "notes": ["The remaining notes are on the crystal's structure and ground state.", "r²SCAN puts the magnetic metals Cr, Fe and Co too low in energy beside many of their compounds, so one that has been made can seem unstable, most of all where that element is among its competing phases.", "r²SCAN can give a metal moments that are too large, or that the real one lacks, and can choose the wrong order."], "caution": "The crystal's structure or ground state is in some doubt; see the notes after the results.", "values": {"band_gap_eV": 0.0}, "structure": {"cell": {"a": 6.235}, "sites": [["Ti", "4a", 0, 0, 0], ["Fe", "4c", 0.25, 0.25, 0.25], ["Rh", "4d", 0.75, 0.75, 0.75], ["In", "4b", 0.5, 0.5, 0.5]], "relaxed_in": "r²SCAN", "starting_structure": "a calculated one from the Open Quantum Materials Database"}, "ground_state": {"method": "r²SCAN", "program": "dft", "energy_above_hull_meV_per_atom": 115, "band_gap_eV": 0.0, "magnetic_order": "antiferromagnetic"}, "notes_on_the_results": {"notes": ["The remaining notes are on the crystal's structure and ground state.", "In its magnetic order, a distortion strains the crystal by up to 0.8%, which is averaged out in the structure that is given."]}, "run_times": {"this_property": ["HSE06 single point with band energies (16 atoms, 75 k-points, bands at 11 k-points, spin-polarised): 2.9 min on 16 vCPUs (AMD EPYC).", "HSE06 single point (16 atoms, 75 k-points, spin-polarised): 79 s on 16 vCPUs (AMD EPYC).", "Together these used 67 vCPU-minutes."]}}